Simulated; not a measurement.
{"formula": "Y2Pt2Bi", "space_group": "P4/mbm", "property": "orbital make-up of the electronic states", "method": {"name": "r²SCAN, with Löwdin's projections of the states", "program": "our DFT code", "known_error": "In our tests on 61 crystals, our DFT code and VASP agreed within 0.05 eV on a centre and 1 point on a share nine times in ten, but another choice of orbitals often changes a share by 10 to 60% of itself, and typically moves a centre by 0.1 eV, or by 0.3 for an early metal's d and 0.7 for a metal's p."}, "notes": ["Our DFT code projects the states on free atoms' orbitals, made orthogonal by Löwdin's method, and our own script averages over energy, so counts and shares are approximate.", "A shell's centre is the mean energy of the middle 80% of its filled states, over all its element's atoms, and its marks are the means around their 10% and 90% points. Its count includes its share of the bonds, so a formally empty shell has one too.", "Energies are from the Fermi level, and states are counted down to −12 eV, or −17 for Y 4d, Bi 6s and Bi 6p. A shell may have gaps between its marks, so its centre is a mean and needn't be a level. Weight in a distant band can pull a mark far out, and the centre too.", "Densities of states are of both spins, and are converged to about 5%, except beside narrow peaks and in dips. Those at the Fermi level are averaged over about 0.1 eV, so beside a steep edge they take in its tail.", "The rest of the states lies in shells that aren't named, such as most elements' outer s, or in no orbital, as between the atoms. Most metals' empty p shells aren't projected on, so their neighbours' counts and shares take in part of that weight.", "The d shell of Y is wide enough to take in part of the neighbours' states, so its weight in the filled states and at the Fermi level can be too high.", "These states are calculated without spin–orbit coupling, which would split Bi 6p and Pt 5d."], "values": {"filled_shells": {"Y 4d": {"electrons_per_atom": 2.0, "centre_eV": -2.95, "lower_mark_eV": -5.8, "upper_mark_eV": -0.5}, "Pt 5d": {"electrons_per_atom": 9.1, "centre_eV": -3.28, "lower_mark_eV": -4.5, "upper_mark_eV": -2.0}, "Bi 6s": {"electrons_per_atom": 1.7, "centre_eV": -11.26, "lower_mark_eV": -12.0, "upper_mark_eV": -6.1}, "Bi 6p": {"electrons_per_atom": 3.4, "centre_eV": -3.14, "lower_mark_eV": -5.3, "upper_mark_eV": -0.7}}, "states_at_the_fermi_level_per_eV_per_atom": 0.43, "mean_states_per_eV_per_atom_in_ranges_from_the_fermi_level": {"−1.5 to 0 eV": 0.48, "−0.3 to 0 eV": 0.44, "0 to 0.3 eV": 0.41, "0 to 1.5 eV": 0.47}, "shares_at_the_fermi_level_percent": {"Y 4d": 45, "Bi 6p": 19, "Pt 5d": 13, "Bi 6s": 2, "the rest": 22}, "states_at_the_fermi_level_per_eV_per_atom_of_its_element": {"Y 4d": 0.48, "Pt 5d": 0.14, "Bi 6s": 0.044, "Bi 6p": 0.4}}, "structure": {"cell": {"a": 7.962, "c": 3.588}, "sites": [["Y", "4g", 0.1679, 0.6679, 0], ["Pt", "4h", 0.3747, 0.8747, 0.5], ["Bi", "2b", 0, 0, 0.5]], "relaxed_in": "r²SCAN", "starting_structure": "a calculated one from the Alexandria database"}, "ground_state": {"method": "r²SCAN", "program": "our DFT code", "energy_above_hull_meV_per_atom": 79, "magnetic_order": "none"}, "notes_on_the_results": {"notes": ["Within 1.5 eV of the Fermi level the density of states, per eV and atom and averaged over about 0.1 eV, is highest (0.65) at −1.30 eV. Within 1.5 eV of the Fermi level it is lowest (0.32) at −0.70 eV."]}, "run_times": {"this_property": ["Our DFT code, r²SCAN single point with density of states (10 atoms, 250 k-points, 1,458-point k-mesh for the density of states): 20 s on 16 vCPUs (AMD EPYC)."]}}